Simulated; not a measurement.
{"material": "amorphous SiO₂/largely crystalline HfO₂ with an oxide layer of Li, at 3.6×10¹⁴ cations/cm²", "family": "thinner and thicker dipole layers between amorphous silica and largely crystalline hafnia", "design": {"dopant": "Li", "codopant": null, "share": 50, "cations": 4}, "added_cations_1e14_per_cm2": {"Li": 3.63}, "method": "Learned potentials made this structure. NEP89 quenched the two films, and PET-MAD relaxed them, and then, with every mass set to 25 u, melted the middle of the stack at 5000 K, held it at 3200 K for 4.5 ps, cooled it to 1400 K in 9 ps and then to 100 K, and relaxed it. r²SCAN at 500 eV (PAW, Γ point, dipole correction) then relaxed it for up to 12 steps, towards 0.12 eV/Å. Atoms tagged 0 stayed where the potentials put them, and those tagged 2 moved as one body. The undoped stacks' and crystalline oxides' values were calculated beforehand in the DFT code, with the same PAW files. A threshold shift is the vacuum step of a blank, which is the same stack with a layer of HfO₂, less this stack's. The blank's layer has as many cations as this one. What HSE06 adds to the blank is taken from a blank with eight. No cell was tested for whether bonds still join the silica to the hafnia.", "check_against_measurements": "At this dose the method failed its check. With La, Al and Y, mean shifts from the blank were 0.165 V off, where predicting no shift gives 0.166, though the three came out in the measured order. From the stack with no layer, which wasn't the check's zero, they were 0.05 V off. The measured values were interpolated or scaled from other doses, and the other elements and quantities are unchecked at this one. No measured shift was compared for Li.", "limits": "There is no silicon channel, gate metal or fixed charge, and the layer was put at the interface by hand. The potentials have no explicit long-range electrostatics. PET-MAD's energies favour large dipoles more than r²SCAN's do, so it probably exaggerates differences between layers. The slab's free faces can set its gap. The melt's height is fixed by an assumed volume for each oxide, which the added thickness mostly repeats.", "note": "This is one small glass. Its step scatters from glass to glass by 0.6 to 1.2 V, depending on the layer, so only the mean of many is a prediction. A state's shares are as the DFT code divides it among the atoms, and another division would give other shares.", "zero_of_the_shifts": "The blank only adds HfO₂ to HfO₂, which should shift nothing, yet its vacuum step lies 0.21 ± 0.05 V from that of the stack with no layer, for an unknown cause. So the zero of these shifts is unsure by about that much, and those from the blank were mostly more negative than the measured ones.", "threshold_shift_of_all_cells_V": {"mean": -0.721, "standard_error": 0.085, "cells": 127, "mean_from_the_stack_with_no_layer": -0.509}, "r2SCAN": {"vacuum_step_hafnia_less_silica_eV": -0.727, "slab_gap_eV": 3.563, "highest_filled_state_shares": {"O": 0.94, "Si": 0.0, "Hf": 0.06, "Li": 0.0}, "lowest_empty_state_shares": {"O": 0.4, "Si": 0.0, "Hf": 0.6, "Li": 0.0}, "threshold_shift_V": -0.934, "largest_force_left_eV_per_angstrom": 0.193, "dopants": {"Li": {"effective_coordination_number": 3.03, "oxygen_bond_angstrom": 1.983, "share_of_its_oxygens_on_Si": 0.69, "share_of_its_oxygens_on_Hf": 0.85}}, "Si_O_Si_bridges": 42, "oxygens_on_one_Si": 12, "O_O_bonds": 0}, "structure_from_the_learned_potentials": {"cell_angstrom": [10.5, 10.5, 27.0], "elements": "O Si O O O O Si O O O Si O O O Si O O Si O Si O Si O O O Si O Si Si O Si Si O O O O Si O O O O O Si O O O O O Si Si Si Si O O O O O O O O Si O O Si Si Si O O Si O Si O O Hf O Hf Hf Hf Hf O Hf O Hf Hf O O Hf O Hf O Hf O Hf O O Hf O O O Hf O Hf O O O O O O O O O O Hf O O O O O O O O O O O Hf Hf Hf O Hf O O Hf O O O O Hf O Hf O Hf O O O Li Li O Li O Li", "tags": "010100001001101001000101011101000010001111011110110101011011111010010011112211221221121212112222111112212221122121222111122212211112121112222121111111", "positions_angstrom": [[2.121, 7.28, 5.238], [6.713, 8.493, 9.934], [10.264, 1.556, 7.972], [6.049, 3.343, 13.949], [2.691, 8.242, 7.727], [8.355, 8.876, 6.792], [4.831, 10.38, 6.121], [0.05, 10.174, 6.012], [6.938, 1.785, 11.778], [6.27, 8.581, 8.36], [0.687, 0.964, 6.749], [3.008, 9.258, 11.186], [1.521, 2.341, 9.757], [10.127, 7.461, 5.609], [1.794, 8.206, 11.231], [0.096, 8.623, 8.024], [5.405, 4.219, 6.387], [5.595, 5.736, 10.247], [1.073, 3.748, 7.577], [0.381, 2.865, 8.732], [3.674, 9.359, 5.543], [9.874, 4.06, 11.254], [3.021, 3.514, 5.714], [8.992, 7.9, 12.589], [0.8, 4.905, 5.254], [5.982, 7.157, 14.488], [7.315, 6.466, 13.81], [1.863, 2.298, 13.954], [0.868, 6.426, 5.821], [5.86, 4.26, 10.832], [1.425, 3.586, 6.002], [3.498, 0.993, 8.344], [4.831, 1.484, 5.647], [4.603, 10.494, 7.714], [8.248, 8.959, 10.276], [6.742, 6.724, 6.63], [9.913, 8.779, 6.562], [4.023, 2.496, 7.946], [3.738, 0.788, 9.902], [3.523, 3.248, 11.129], [9.008, 0.061, 12.176], [9.072, 5.315, 11.938], [6.857, 8.356, 6.874], [4.249, 6.355, 10.94], [2.276, 7.194, 12.431], [9.807, 3.767, 9.607], [6.703, 6.913, 10.369], [1.055, 6.288, 7.44], [3.797, 6.545, 12.496], [8.822, 6.4, 13.172], [1.317, 7.613, 8.33], [9.27, 9.099, 11.554], [0.813, 2.128, 5.599], [0.389, 9.003, 11.356], [2.126, 0.716, 7.491], [4.581, 0.708, 12.333], [1.635, 1.87, 12.4], [6.137, 9.443, 5.878], [9.378, 2.691, 11.936], [1.568, 7.321, 9.88], [4.27, 10.262, 11.072], [0.988, 4.229, 11.482], [3.852, 5.152, 13.281], [5.452, 5.758, 7.001], [8.37, 1.537, 12.449], [3.242, 7.932, 6.209], [4.287, 6.706, 6.394], [5.601, 9.394, 10.695], [4.372, 2.923, 6.403], [5.309, 5.519, 8.607], [1.96, 2.931, 11.223], [9.921, 6.132, 14.348], [0.95, 3.566, 14.373], [7.354, 2.627, 15.473], [2.494, 3.368, 19.741], [4.244, 4.783, 20.227], [4.364, 4.212, 14.962], [9.568, 2.776, 17.714], [4.244, 10.03, 20.241], [5.998, 5.895, 19.947], [6.051, 5.498, 17.573], [9.493, 3.365, 19.745], [0.744, 4.78, 20.227], [2.425, 7.987, 17.538], [1.405, 1.042, 14.889], [2.494, 0.643, 19.945], [9.405, 9.542, 17.397], [4.243, 8.656, 21.712], [2.525, 3.587, 17.705], [7.74, 3.407, 21.7], [5.225, 2.697, 12.224], [7.705, 4.677, 18.199], [9.495, 2.114, 21.329], [2.493, 8.616, 19.757], [4.24, 3.411, 21.698], [0.745, 10.028, 20.241], [9.849, 0.874, 16.783], [7.536, 9.904, 18.078], [0.594, 4.509, 17.805], [1.793, 0.599, 16.773], [2.62, 4.584, 15.965], [7.746, 4.78, 20.231], [0.744, 6.214, 21.758], [4.336, 7.408, 17.677], [4.244, 0.972, 21.758], [5.991, 3.37, 19.743], [5.992, 8.618, 19.758], [1.209, 6.868, 16.433], [6.048, 1.014, 15.851], [0.745, 0.97, 21.759], [0.747, 3.409, 21.698], [7.091, 7.176, 17.498], [2.494, 7.361, 21.336], [4.184, 4.696, 18.207], [7.75, 6.214, 21.761], [9.494, 0.637, 19.95], [5.996, 0.643, 19.947], [0.894, 9.623, 18.068], [5.725, 3.59, 16.499], [8.34, 1.575, 14.083], [7.628, 2.113, 17.511], [9.495, 5.893, 19.943], [9.492, 8.614, 19.756], [4.244, 6.216, 21.756], [5.586, 1.566, 17.66], [7.743, 10.028, 20.243], [5.994, 2.118, 21.328], [9.549, 9.022, 15.614], [0.476, 4.995, 15.684], [6.047, 8.562, 15.317], [3.48, 2.596, 14.075], [2.495, 2.119, 21.327], [3.502, 1.918, 17.108], [2.493, 5.895, 19.942], [9.2, 3.713, 15.977], [4.878, 7.482, 13.304], [5.904, 8.703, 17.404], [7.744, 0.969, 21.762], [9.496, 7.361, 21.336], [0.744, 8.656, 21.712], [5.996, 7.364, 21.338], [1.067, 2.108, 17.929], [7.739, 8.655, 21.714], [5.456, 5.96, 15.5], [4.393, 3.635, 9.496], [0.212, 7.794, 15.018], [2.779, 9.408, 16.298], [9.747, 0.341, 14.848], [4.666, 10.278, 18.122], [5.374, 10.268, 14.546]]}, "structure_after_r2SCAN": {"cell_angstrom": [10.5, 10.5, 27.0], "elements": "O Si O O O O Si O O O Si O O O Si O O Si O Si O Si O O O Si O Si Si O Si Si O O O O Si O O O O O Si O O O O O Si Si Si Si O O O O O O O O Si O O Si Si Si O O Si O Si O O Hf O Hf Hf Hf Hf O Hf O Hf Hf O O Hf O Hf O Hf O Hf O O Hf O O O Hf O Hf O O O O O O O O O O Hf O O O O O O O O O O O Hf Hf Hf O Hf O O Hf O O O O Hf O Hf O Hf O O O Li Li O Li O Li", "tags": "010100001001101001000101011101000010001111011110110101011011111010010011112211221221121212112222111112212221122121222111122212211112121112222121111111", "positions_angstrom": [[2.121, 7.28, 5.238], [6.667, 8.485, 9.932], [10.264, 1.556, 7.972], [5.839, 3.272, 13.839], [2.691, 8.242, 7.727], [8.355, 8.876, 6.792], [4.831, 10.38, 6.121], [0.05, 10.174, 6.012], [6.872, 1.736, 11.526], [6.27, 8.581, 8.36], [0.687, 0.964, 6.749], [2.962, 9.234, 11.162], [1.488, 2.317, 9.763], [10.127, 7.461, 5.609], [1.722, 8.214, 11.205], [0.096, 8.623, 8.024], [5.405, 4.219, 6.387], [5.521, 5.737, 10.238], [1.073, 3.748, 7.577], [0.381, 2.865, 8.732], [3.674, 9.359, 5.543], [9.803, 4.05, 11.21], [3.021, 3.514, 5.714], [8.92, 7.901, 12.504], [0.8, 4.905, 5.254], [5.791, 7.101, 14.315], [7.153, 6.464, 13.639], [1.658, 2.115, 13.971], [0.868, 6.426, 5.821], [5.79, 4.266, 10.818], [1.425, 3.586, 6.002], [3.498, 0.993, 8.344], [4.831, 1.484, 5.647], [4.603, 10.494, 7.714], [8.207, 8.944, 10.207], [6.742, 6.724, 6.63], [9.913, 8.779, 6.562], [4.023, 2.496, 7.946], [3.733, 0.776, 9.903], [3.434, 3.172, 11.144], [8.954, 0.069, 12.08], [8.96, 5.326, 11.79], [6.857, 8.356, 6.874], [4.086, 6.256, 10.823], [2.133, 7.164, 12.378], [9.792, 3.771, 9.566], [6.603, 6.925, 10.417], [1.055, 6.288, 7.44], [3.615, 6.448, 12.381], [8.665, 6.393, 13.029], [1.317, 7.613, 8.33], [9.219, 9.104, 11.484], [0.813, 2.128, 5.599], [0.331, 9.028, 11.286], [2.126, 0.716, 7.491], [4.551, 0.643, 12.357], [1.496, 1.749, 12.381], [6.137, 9.443, 5.878], [9.264, 2.698, 11.885], [1.531, 7.306, 9.869], [4.228, 10.229, 11.074], [0.911, 4.169, 11.512], [3.601, 5.067, 13.173], [5.452, 5.758, 7.001], [8.251, 1.518, 12.316], [3.242, 7.932, 6.209], [4.287, 6.706, 6.394], [5.565, 9.386, 10.69], [4.372, 2.923, 6.403], [5.309, 5.519, 8.607], [1.871, 2.86, 11.264], [9.733, 6.057, 14.204], [0.641, 3.312, 14.367], [7.092, 2.505, 15.38], [2.102, 3.285, 19.543], [3.853, 4.699, 20.028], [4.082, 4.132, 14.856], [9.293, 2.655, 17.545], [3.852, 9.947, 20.042], [5.607, 5.811, 19.748], [5.693, 5.488, 17.397], [9.101, 3.282, 19.547], [0.352, 4.697, 20.028], [2.086, 7.793, 17.422], [1.328, 0.839, 14.927], [2.102, 0.559, 19.746], [9.057, 9.552, 17.195], [3.851, 8.573, 21.514], [2.179, 3.498, 17.515], [7.348, 3.324, 21.501], [5.206, 2.65, 12.086], [7.33, 4.698, 18.03], [9.103, 2.031, 21.13], [2.102, 8.533, 19.558], [3.849, 3.327, 21.499], [0.354, 9.945, 20.042], [9.202, 0.873, 16.54], [7.117, 9.874, 17.896], [0.251, 4.357, 17.687], [1.964, 0.402, 16.77], [2.31, 4.542, 15.804], [7.354, 4.697, 20.032], [0.352, 6.131, 21.559], [4.026, 7.298, 17.521], [3.853, 0.888, 21.559], [5.6, 3.287, 19.544], [5.6, 8.535, 19.559], [0.827, 6.692, 16.395], [5.795, 0.921, 15.768], [0.353, 0.887, 21.56], [0.355, 3.326, 21.499], [6.73, 7.179, 17.3], [2.103, 7.278, 21.138], [3.816, 4.626, 18.016], [7.358, 6.131, 21.562], [9.102, 0.554, 19.751], [5.605, 0.56, 19.748], [0.572, 9.616, 17.863], [5.467, 3.534, 16.359], [8.071, 1.524, 13.926], [7.285, 2.149, 17.498], [9.104, 5.809, 19.744], [9.101, 8.531, 19.557], [3.852, 6.132, 21.558], [5.36, 1.554, 17.588], [7.351, 9.945, 20.044], [5.603, 2.035, 21.129], [9.27, 8.946, 15.46], [0.142, 4.86, 15.548], [5.788, 8.526, 15.111], [3.243, 2.488, 14.102], [2.103, 2.036, 21.128], [3.351, 1.955, 16.999], [2.101, 5.812, 19.743], [8.874, 3.656, 15.852], [4.73, 7.39, 13.102], [5.538, 8.669, 17.182], [7.353, 0.886, 21.564], [9.104, 7.278, 21.138], [0.353, 8.573, 21.514], [5.604, 7.28, 21.14], [0.788, 1.907, 17.556], [7.348, 8.571, 21.515], [5.241, 5.901, 15.298], [4.16, 3.732, 9.496], [-0.015, 7.712, 14.977], [2.44, 9.086, 16.073], [9.532, 0.278, 14.733], [4.115, 10.227, 17.9], [5.275, 10.298, 14.252]]}, "run_times": ["melt and quench of 2 cells with the learned potential PET-MAD, 64 runs (150 atoms): 2,123 to 4,184 s each on 4 vCPUs (AMD EPYC, Intel Xeon).", "r²SCAN relaxation, 127 runs (150 atoms): 63 to 584 s each on 16 vCPUs (AMD EPYC, Intel Xeon).", "HSE06 single point, 4 runs (150 atoms): 293 to 664 s each on 16 vCPUs (AMD EPYC)."]}